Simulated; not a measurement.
{"formula": "TlTiO(PO4)", "space_group": "Pna2_1", "property": "the electronic and static permittivities, Born charges and optical vibrations at Γ", "method": {"name": "the dielectric response, starting from the crystal as relaxed in RPBE", "program": "our DFT code", "run_in": "RPBE", "as_run": ["Our DFT code calculated the response to a field and the vibrations at Γ by perturbation theory in RPBE, for the relaxed crystal."], "by_quantity": ["birefringence: RPBE, of the electrons alone, at long wavelengths; in size", "refractive index: RPBE, of the electrons alone, at long wavelengths"], "in_general": "Perturbation theory gives the electronic permittivity and, except in most magnets, the Born charges. Where it can't take the ground state's functional, another stands in. Harmonic vibrations give the ions' part. Against measurements, r²SCAN's electronic permittivity was typically 5% off (HSE06's 2%), at worst 31% high or 66% low, and the top frequency 3%. Across 120 crystals, r²SCAN's static permittivity was typically 4% off below 20, and 21% above. Our DFT code gives the electrons' response and force constants. A repeat uses VASP. Our own scripts take slopes where runs give only forces or Berry phases, impose symmetry and sum rules, find the modes, and apply Gonze and Lee's formulas."}, "notes": ["Our DFT code calculated the response to a field and the vibrations at Γ by perturbation theory in RPBE, for the relaxed crystal."], "structure": {"cell": {"a": 13.313, "b": 6.668, "c": 10.815}, "sites": [["Tl", "4a", 0.1014, 0.1988, 0], ["Tl", "4a", 0.1159, 0.7884, 0.2469], ["Ti", "4a", 0.1312, 0.4975, 0.5758], ["Ti", "4a", 0.2458, 0.7676, 0.8249], ["P", "4a", 0.0001, 0.3392, 0.3158], ["P", "4a", 0.1814, 0.0042, 0.5648], ["O", "4a", 0.016, 0.5377, 0.6926], ["O", "4a", 0.0146, 0.485, 0.4258], ["O", "4a", 0.0953, 0.7959, 0.8378], ["O", "4a", 0.0965, 0.2091, 0.2959], ["O", "4a", 0.1166, 0.1938, 0.5927], ["O", "4a", 0.1167, 0.8158, 0.5348], ["O", "4a", 0.2223, 0.457, 0.435], ["O", "4a", 0.2225, 0.5483, 0.6876], ["O", "4a", 0.2493, 0.4599, 0.1788], ["O", "4a", 0.2489, 0.5472, 0.95]], "relaxed_in": "RPBE", "starting_structure": "a measured one from the Crystallography Open Database"}, "values": {"electronic_permittivity": 4.25, "static_permittivity": 24.7, "refractive_index": 2.063, "birefringence": 0.051, "lowest_optical_vibration_at_Γ_in_cm⁻¹": 24, "highest_vibration_at_Γ_without_the_longitudinal_shift_in_cm⁻¹": 1030, "highest_vibration_at_Γ_with_the_longitudinal_shift_in_cm⁻¹": 1044}, "notes_on_the_results": {"notes": ["Electronic permittivity ε∞, with the ions held: 4.16 along a, 4.23 along b and 4.37 along c, with a mean of 4.25. Well below the gap and above the vibrations, the mean gives a refractive index of 2.063, and the birefringence is 0.051.", "Born charges in e, as means over directions, with their range over an element's sites: Tl +1.78, Ti +5.49 to +5.79, P +4.26 to +4.37, O −2.73 to −2.12.", "Static permittivity, with the ions free and the cell held: 22.1 along a, 23.4 along b and 28.7 along c, with a mean of 24.7. Of the 20.5 that the ions add to the mean, 1.63 comes from the vibration at 64 cm⁻¹ (kinetic energy 54% Tl, 26% O and 12% Ti). The lowest vibration that adds 0.1 or more is at 24 cm⁻¹ (98% Tl), and adds 0.10. The polar vibrations' mean frequency, weighted by what each adds and taken over inverse squares, is 72 cm⁻¹.", "Optical vibrations at Γ, without the longitudinal shift, run from 24 to 1030 cm⁻¹, and number 189. The lowest one's kinetic energy is 98% Tl, and the highest one's 63% O and 35% P. With the field that a long polar wave brings, the highest frequency in any direction is 1044 cm⁻¹."]}, "run_times": {"this_calculation": ["Our DFT code, RPBE DFPT Γ-point phonons, permittivity and Born charges with their ground state (64 atoms, 16 k-points, further k-points of its own for the field's response): 11 min on 16 vCPUs (Intel Xeon)."]}}